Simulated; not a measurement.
{"formula": "CdHClF2", "space_group": "P2_1/m", "property": "effective masses", "method": {"name": "r²SCAN+rVV10 without spin–orbit coupling or phonons, as the bare bands' conductivity masses, averaged over each edge's carriers at 300 K", "program": "The DFT code and BoltzTraP2 26.3.1", "known_error": "In our tests against HSE06 with spin–orbit coupling, r²SCAN's mean masses were 8% off for the electrons of 12 semiconductors and 13% off for the holes of nine, which were mostly too light."}, "notes": ["A carrier's mass is the harmonic mean over directions.", "The distance to the next band is the least at one k-point, among the states within 0.1 eV of the edge.", "Coordinates of k are in the reciprocal axes of the conventional cell.", "The remaining notes are on the crystal's structure and ground state.", "The gap of a halide in r²SCAN+rVV10 is typically 25 to 35% too narrow, by our tests."], "caution": "The crystal's structure or ground state is in some doubt; see the notes after the results.", "structure": {"cell": {"a": 5.062, "b": 3.921, "c": 6.411, "beta": 104.57}, "sites": [["Cd", "2e", 0.1558, 0.25, 0.2565], ["H", "2e", 0.3847, 0.25, 0.8797], ["Cl", "2e", 0.7281, 0.25, 0.4389], ["F", "2e", 0.109, 0.25, 0.8967], ["F", "2e", 0.5812, 0.25, 0.8819]], "relaxed_in": "r²SCAN+rVV10", "starting_structure": "a calculated one from the Alexandria database"}, "values": {"electron_mass_mₑ": 0.36, "electron_masses_by_direction_mₑ": {"at 2° from a": 0.32, "at 2° from the normal to the ab plane": 0.37, "along b": 0.38}, "electron_density_of_states_mass_mₑ": 0.35, "effective_density_of_conduction_states_at_300_K_per_cm3": 5.2e+18, "conduction_bottom_at": "Γ", "distance_to_the_next_conduction_band_eV": 1.71, "hole_mass_mₑ": 1.7, "hole_masses_by_direction_mₑ": {"along a": 0.77, "along b": 2.4, "normal to the ab plane": 49}, "hole_density_of_states_mass_mₑ": 12, "effective_density_of_valence_states_at_300_K_per_cm3": 1.1e+21, "valence_top_at": "near k = (0.42, 0.36, −0.05)", "distance_to_the_next_valence_band_eV": 0.0}, "ground_state": {"method": "r²SCAN+rVV10", "program": "dft", "energy_above_hull_meV_per_atom": 43, "magnetic_order": "none"}, "notes_on_the_results": {"notes": ["The remaining notes are on the crystal's structure and ground state.", "The crystal's relaxation moved far from the starting structure.", "The crystal's strongest bonds, judged by their lengths, formed layers before its relaxation, and now form a three-dimensional network."]}, "run_times": {"this_property": ["r²SCAN+rVV10 single point with band energies, 5 runs (10 atoms, 72 k-points): from 5 s (bands at 264 k-points) to 9 s (bands at 320 k-points) on 16 vCPUs (Intel Xeon), summing to 34 s.", "r²SCAN+rVV10 single point with band energies (10 atoms, 72 k-points, bands at 1 k-point): 7 s on 4 vCPUs (Intel Xeon).", "BoltzTraP2, band interpolation and Boltzmann transport (10 atoms, 3 bands, 653 irreducible k-points): 9 s on 4 vCPUs (AMD EPYC).", "Together these used 10 vCPU-minutes."]}}